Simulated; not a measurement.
{"formula": "Rb2Cu(H2P2O7)2·2H2O", "space_group": "P-1", "property": "magnetic ground state among collinear orders", "method": {"name": "r²SCAN", "program": "dft", "known_error": "On insulators without a U in our tests, it told rightly whether a magnet has a net moment or is an antiferromagnet in 124 of 135, missed measured ordered moments by 0.4 μB on average, and gave an order to 9 of 22 that really have none. Its competing phases and elements may have used one too. Put on one zero, their energies agreed within 0.13 meV per atom in nine of ten, but about one magnetic run in fifty ended in another state."}, "notes": ["The moments are spins alone, and a site's is that within a sphere whose radius is about 0.4 of its atom's shortest bond.", "A label such as O3 counts that element's sites, in the structure's order."], "caution": "Some of these results are doubtful; see the notes after them.", "values": {"magnetic_order": "ferromagnetic", "kind_of_order_is_decided_in_this_method": false, "net_moment_μB_per_formula_unit": 1.0, "magnetisation_T": 0.031, "site_moments_μB": {"Cu": 0.76, "O3": 0.04, "O4": 0.04}}, "structure": {"cell": {"a": 6.887, "b": 7.458, "c": 7.827, "alpha": 83.72, "beta": 71.87, "gamma": 84.32}, "sites": [["Rb", "2i", 0.3906, 0.7738, 0.2205], ["Cu", "1a", 0, 0, 0], ["H", "2i", 0.1154, 0.3164, 0.7636], ["H", "2i", 0.132, 0.1864, 0.6157], ["H", "2i", 0.2477, 0.4557, 0.0287], ["H", "2i", 0.4457, 0.2298, 0.3952], ["P", "2i", 0.1734, 0.2302, 0.2334], ["P", "2i", 0.2472, 0.6885, 0.7577], ["O", "2i", 0.0552, 0.2133, 0.7385], ["O", "2i", 0.0659, 0.7284, 0.6657], ["O", "2i", 0.1969, 0.1136, 0.0815], ["O", "2i", 0.2312, 0.8286, 0.887], ["O", "2i", 0.2391, 0.4956, 0.8388], ["O", "2i", 0.2648, 0.4162, 0.1536], ["O", "2i", 0.264, 0.1497, 0.3781], ["O", "2i", 0.435, 0.7122, 0.5854]], "relaxed_in": "r²SCAN", "starting_structure": "a calculated one from the Materials Project"}, "ground_state": {"method": "r²SCAN", "program": "dft", "energy_above_hull_meV_per_atom": 5}, "notes_on_the_results": {"notes": ["The lowest orders that were compared lie within 1 meV per magnetic atom of each other, so in this method the crystal would order only below about 10 K, if at all, unless other pairs of spins couple more strongly.", "The magnetic order is undecided, since the lowest states are too close to rank with confidence. One of them has opposed spins and no net moment, and the values are for another.", "This is the lowest state found from nine collinear starts. With the full k-points, and relaxed only where that promised a gain, the best other state, in which the share of Cu–Cu pairs that are opposed is all at 6.89 Å, none at 7.46 Å and none at 7.83 Å, lies within 0.1 meV per Cu of it.", "Without a U, the gap in r²SCAN of a compound with moments on an open d shell can be several times too narrow."]}}